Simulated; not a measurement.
{"formula": "LaNi5As2", "space_group": "Immm", "property": "magnetic ground state among collinear orders", "method": {"name": "r²SCAN", "program": "dft", "known_error": "On metals of V to Ni other than oxides and halides in our tests, it told rightly whether a magnet has a net moment or is an antiferromagnet in 82 of 96, made strong magnets' net moments 14% too large on average, and gave moments to 13 of 22 that have no magnetic order. Its competing phases and elements may have used any of our builds. Put on one zero, their energies agreed within 0.13 meV per atom in nine of ten, but about one magnetic run in fifty ended in another state."}, "notes": ["The moments are spins alone, and a site's is that within a sphere whose radius is about 0.4 of its atom's shortest bond.", "A label such as Ni1 counts that element's sites, in the structure's order.", "Moments that are too large can reverse the polarisation's sign, as they do in iron.", "In our tests r²SCAN made most magnetic metals' net moments too large, a few by over half. A weak moment can be several times too large, and even a large one may not be real."], "caution": "Some of these results are doubtful; see the notes after them.", "values": {"magnetic_order": "ferromagnetic", "kind_of_order_is_decided_in_this_method": false, "net_moment_μB_per_formula_unit": 1.58, "magnetisation_T": 0.16, "site_moments_μB": {"Ni1": 0.42, "Ni2": 0.31}, "spin_polarisation_at_fermi_level_percent": -27, "list_of_orders": [{"order": "parallel spins", "energy_meV_per_magnetic_atom": 0}, {"order": "no moments", "energy_meV_per_magnetic_atom": 4.0}]}, "structure": {"cell": {"a": 3.87, "b": 6.542, "c": 9.237}, "sites": [["La", "2a", 0, 0, 0], ["Ni", "2d", 0.5, 0, 0.5], ["Ni", "8l", 0, 0.1835, 0.3581], ["As", "4j", 0.5, 0, 0.256]], "relaxed_in": "r²SCAN", "starting_structure": "a calculated one from the Alexandria database"}, "ground_state": {"method": "r²SCAN", "program": "dft", "energy_above_hull_meV_per_atom": 95}, "notes_on_the_results": {"notes": ["By their coarse meshes of k-points, the list's energies can be several meV off.", "The polarisation is averaged over about 0.1 eV, and is negative since it favours the minority spin.", "The magnetic order is undecided, since the lowest states are too close to rank with confidence. One of them has no moments, and the values are for another. DFT often gives a metal weak moments that the real one lacks, so this one's may not be real.", "This is the lowest state found from 15 collinear starts. The list's distances and energies, per Ni, are from rougher runs with fewer k-points, on the structure relaxed from parallel spins. With the two compared states relaxed and with the full k-points, the best other state lies 3.7 meV per Ni higher."]}}